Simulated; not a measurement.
{"formula": "C2H5KN3O4PS", "space_group": "P-1", "property": "relaxed structure and formation energy", "method": {"name": "r²SCAN+rVV10", "program": "dft", "known_error": "On molecular and organic crystals with hydrogen in our tests, none with a Hubbard U, it put 14 formation energies 0.1 eV per atom below their measured enthalpies, and made volumes 5% too small, on average. Its competing phases and elements may have used one too. Put on one zero, their energies agreed within 0.13 meV per atom in nine of ten, but about one magnetic run in fifty ended in another state."}, "notes": ["A learned potential took the relaxation's first steps, and DFT finished it. No distortion of lower symmetry was looked for, except any that an order of spins or orbitals brings, so the crystal may be unstable against one.", "The hull is built from a list of measured and predicted phases of these elements, in the same method. Most of those were relaxed by a learned potential and then loosely by DFT, which in a few left the potential's cell as it was.", "The formation energy leaves out zero-point energy, which matters with so much hydrogen, and in our tests those of compounds rich in N–H bonds lay 0.06 to 0.19 eV per atom below their measured enthalpies.", "An organic compound can lie far above the hull and still keep, since its bonds change only over high barriers.", "The groups are judged by their atoms' distances, and leave out bonds to metals.", "A label such as C1 counts that element's sites, in the structure's order.", "Our list of phases has no other structure of this formula, so none was compared.", "The gap in r²SCAN+rVV10 is typically 20 to 30% too narrow, by our tests."], "structure": {"cell": {"a": 5.978, "b": 6.793, "c": 10.458, "alpha": 87.25, "beta": 78, "gamma": 77.06}, "sites": [["K", "2i", 0.0198, 0.1759, 0.1774], ["C", "2i", 0.2878, 0.498, 0.3558], ["C", "2i", 0.3309, 0.7847, 0.4787], ["P", "2i", 0.4289, 0.2651, 0.769], ["O", "2i", 0.19, 0.355, 0.3599], ["O", "2i", 0.259, 0.8829, 0.5814], ["O", "2i", 0.3878, 0.7945, 0.9157], ["O", "2i", 0.4078, 0.8861, 0.1632], ["N", "2i", 0.2163, 0.6408, 0.4538], ["N", "2i", 0.4698, 0.5202, 0.2588], ["N", "2i", 0.4767, 0.1942, 0.6109], ["H", "2i", 0.067, 0.6329, 0.5226], ["H", "2i", 0.3845, 0.8009, 0.0094], ["H", "2i", 0.3932, 0.0842, 0.5918], ["H", "2i", 0.4568, 0.9093, 0.8811], ["H", "2i", 0.4846, 0.5895, 0.8133], ["S", "2i", 0.0966, 0.3173, 0.8498]], "relaxed_in": "r²SCAN+rVV10", "before_relaxation": {"source": "a calculated one from the Materials Project", "space_group": "P-1", "cell": {"a": 6.21, "b": 6.925, "c": 10.813, "alpha": 88.11, "beta": 76.61, "gamma": 78.45}, "sites": [["K", "2i", 0.0135, 0.1807, 0.1831], ["C", "2i", 0.2806, 0.5069, 0.3537], ["C", "2i", 0.3336, 0.785, 0.4763], ["P", "2i", 0.4403, 0.2557, 0.7719], ["O", "2i", 0.1787, 0.3681, 0.3573], ["O", "2i", 0.2683, 0.8793, 0.5795], ["O", "2i", 0.375, 0.7948, 0.9156], ["O", "2i", 0.4068, 0.893, 0.1633], ["N", "2i", 0.2215, 0.6402, 0.4546], ["N", "2i", 0.4535, 0.5335, 0.2552], ["N", "2i", 0.4866, 0.1869, 0.6162], ["H", "2i", 0.0753, 0.632, 0.5229], ["H", "2i", 0.363, 0.7994, 0.0081], ["H", "2i", 0.4033, 0.0782, 0.5975], ["H", "2i", 0.4526, 0.9058, 0.8853], ["H", "2i", 0.4947, 0.577, 0.8146], ["S", "2i", 0.1171, 0.3122, 0.8509]]}}, "values": {"formation_energy_eV_per_atom": -0.969, "energy_above_hull_meV_per_atom": 83, "cohesive_energy_eV_per_atom": 4.52, "band_gap_eV": 4.24, "gap_is_direct": false, "least_direct_gap_eV": 4.28, "density_g_per_cm3": 1.95, "volume_Å3_per_atom": 11.91, "magnetic_order": "none", "covalent_groups_of_non_metals_per_formula_unit": {"C2H3N3O3PS": 1, "H2O": 1}, "dimensions_of_bonding": 3, "is_polar": false, "nearest_neighbours_Å": {"O–H": 0.98, "N–H": 1.03, "C–O": 1.24, "P–O": 1.51, "P–S": 1.95, "K–O": 2.67}, "neighbours": {"K": "4 O (1 at 2.67, 1 at 2.77 and 2 at 2.78 Å) and 3 S (1 at 3.37, 1 at 3.48 and 1 at 3.61 Å) [1 more O at 3.52 Å]", "C1 and C2": "1 O at 1.24 Å and 2 N at 1.35 to 1.38 Å", "P": "1 O at 1.51 Å, 2 N at 1.69 Å and 1 S at 1.95 Å", "O1 and O2": "1 C at 1.24 Å and 1 K at 2.78 Å", "O3": "2 H at 0.98 Å (102° apart) and 1 K at 2.77 Å", "O4": "1 P at 1.51 Å and 1 K at 2.67 Å", "N1": "1 H at 1.03 Å and 2 C at 1.38 Å (C–N–C 128°)", "N2 and N3": "1 H at 1.03 to 1.04 Å, 1 C at 1.35 Å and 1 P at 1.69 Å (C–N–P 123 to 124°)", "H1 and H5": "1 N at 1.03 to 1.04 Å, facing 1 O at 1.72 to 1.75 Å (N–H···O 171 to 174°)", "H2 and H4": "1 O at 0.98 Å, facing 1 O at 1.76 to 1.78 Å (O–H···O 162 to 173°)", "H3": "1 N at 1.03 Å, facing 1 O at 1.75 Å (N–H···O 172°)", "S": "1 P at 1.95 Å and 3 K (1 at 3.37, 1 at 3.48 and 1 at 3.61 Å)"}, "shortest_distances_of_other_pairs_Å": {"K–N": 3.55, "K–C": 3.75}, "lowest_mixture_of_other_formulas": [{"formula": "(NH4)2HPO4", "space_group": "P2_1/c", "share_of_atoms": 0.471, "formation_energy_eV_per_atom": -1.097, "structure_is_from": "the Materials Project"}, {"formula": "K2HPO4", "space_group": "Pna2_1", "share_of_atoms": 0.235, "formation_energy_eV_per_atom": -2.25}, {"formula": "N2", "space_group": "P4_2/mnm", "share_of_atoms": 0.118, "formation_energy_eV_per_atom": -0.047, "structure_is_from": "the Materials Project"}, {"formula": "C", "share_of_atoms": 0.118}, {"formula": "S", "share_of_atoms": 0.059}], "energy_above_that_mixture_meV_per_atom": 83}, "notes_on_the_results": {"notes": ["Through its 1 O and 2 N, each C shares corners with 1 C (C–N–C 128°) and 1 P. Through its 1 O, 2 N and 1 S, P shares corners with 2 C. That count leaves out K.", "The formation energy is relative to bcc K, graphite, black P (measured enthalpies usually start from red P or else from white P, which lies higher), O₂ molecules, N₂ molecules, H₂ molecules and orthorhombic S₈.", "The relaxed crystal is itself among the listed phases, one from the Materials Project, and the Materials Project or the COD lists a sample in its space group.", "No moments survive from a start with parallel spins.", "The band gap is indirect, from a point near k = (0.12, −0.03, 0.21) to the zone-boundary point k = (0.5, 0, 0.5). The least direct gap lies at a point near k = (0.29, 0.05, 0.44). Here k is in the reciprocal axes of the conventional cell."]}, "run_times": {"relaxation_and_ground_state": ["The learned potential PET-MAD, first guess at the structure, which DFT may not use (34 atoms): 19 s on 4 vCPUs (AMD EPYC).", "r²SCAN+rVV10 single point, 2 runs (34 atoms): 16 s (108 k-points) and 17 s (24 k-points, spin-polarised) on 16 vCPUs (AMD EPYC).", "r²SCAN+rVV10 relaxation (34 atoms, 24 k-points, 8 steps): 16 s on 16 vCPUs (AMD EPYC).", "r²SCAN+rVV10 single point with band energies, 2 runs (34 atoms, 30 k-points): 10 s (bands at 52 k-points) and 21 s (bands at 109 k-points) on 16 vCPUs (AMD EPYC).", "Together these used 23 vCPU-minutes."]}}